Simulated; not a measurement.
{"formula": "TlAg2CrCl8", "space_group": "P2/m", "property": "refractive index and optical absorption", "method": {"name": "r²SCAN+U+rVV10 by independent particles, moved to HSE06's gap, without excitons, local fields, phonons or spin–orbit coupling", "program": "dft", "known_error": "We have no test on magnets, and in our tests on 54 other crystals with direct gaps over 1.2 eV, it missed the refractive index measured below the gap by 3% on average."}, "notes": ["HSE06 can hold up moments and open a false gap in a compound that is really a metal, as many with one d electron or a mixed valence are.", "The onsets share the error of HSE06's gap. In our tests on 44 magnetic insulators of 3d metals, HSE06 missed the measured gap, mostly an edge of absorption, by 0.7 eV on average, and was usually too wide.", "The remaining notes are on the crystal's structure and ground state.", "In our tests on five chlorides and bromides, the gap in r²SCAN with a U was up to 1.5 eV too narrow.", "r²SCAN+U+rVV10 can choose the wrong magnetic order, or give one to a crystal that really has none."], "caution": "Some of these results are doubtful; see the notes after them.", "values": {"refractive_index_at_long_wavelengths": 2.23, "electronic_permittivity": 4.96, "refractive_index_at_589_nm": 2.68, "refractive_index_at_589_nm_by_polarisation": {"at 42° from a": 2.32, "along b": 2.43, "at 45° from c": 3.21}, "birefringence_at_long_wavelengths": 0.318, "birefringence_at_589_nm": 0.898, "abbe_number": null, "onset_of_direct_absorption_at_1_per_μm_eV": 1.89, "onset_above_band_gap_eV": 0.46, "onset_of_direct_absorption_at_10_per_μm_eV": 2.21, "direct_absorption_at_589_nm_per_μm": 5.3, "efficiency_of_an_ideal_solar_cell_0.5_μm_thick_by_direct_absorption_percent": 20.2}, "structure": {"cell": {"a": 5.956, "b": 7.61, "c": 6.233, "beta": 93.16}, "sites": [["Tl", "1a", 0, 0, 0], ["Ag", "2l", 0.5, 0.2632, 0.5], ["Cr", "1b", 0, 0.5, 0], ["Cl", "2m", 0.2554, 0, 0.3366], ["Cl", "2n", 0.2305, 0.5, 0.3176], ["Cl", "4o", 0.2274, 0.2771, 0.8539]], "relaxed_in": "r²SCAN+U+rVV10 (U = 1 eV on Cr)", "starting_structure": "a calculated one from the Alexandria database"}, "ground_state": {"method": "r²SCAN+U+rVV10", "program": "dft", "energy_above_hull_meV_per_atom": 30, "magnetic_order": "antiferromagnetic", "kind_of_order_is_decided_in_this_method": false}, "notes_on_the_results": {"notes": ["Every transition is moved up by 0.84 eV, which makes the least direct gap 1.43 eV, as in HSE06. That is also its band gap.", "The transition across r²SCAN+U+rVV10's least direct gap is forbidden or nearly so: its Kane energy 2|p|²/m is under 0.01 eV. The first transition at that point whose mean Kane energy is 1 eV or more lies 1.60 eV higher.", "Direct absorption that is under 1 per μm, but can still matter in a thick piece, begins at the least direct gap of 1.43 eV.", "Some polarisation reaches 1 per μm at 1.79 eV, and at 2.29 eV all of them do, a spread of 0.50 eV. The first polarisation lies along b and the last at 42° from a, 90° apart.", "Up to 8 eV, the mean ε₂, smoothed by 0.1 eV, has peaks of 3.8 at 3.2 eV, 3.4 at 4.7 eV and 2.5 at 6.0 eV.", "Light of 589 nm lies above the direct gap, so the index there is the real part of a complex one, which we haven't tested and which can change fast with the wavelength. The mean index doesn't rise from 656 nm to 486, where it is 2.58 and 2.39, so it has no Abbe number.", "Sunlight (AM1.5G) offers 31.7 mA/cm² above the band gap of 1.43 eV, of which a film 500 nm thick on a mirror, with no reflection at its front, absorbs 19.6. With only the radiative loss of a perfect absorber with that gap, a film's efficiency would be 20.2%. That is as uncertain as the absorption near the edge.", "The shift exceeds the gap that it corrects, so the strength of the absorption near the edge is uncertain. Where that absorption is strong, the index is uncertain too, even at long wavelengths. In a magnet one shift for all transitions is crude, and those within an ion's own shell, which colour many such crystals, are missing. If p, d or f levels of Tl form a band edge, spin–orbit coupling mixes them, which can brighten a weak or forbidden transition, though not one that parity forbids, and can shrink the spread between polarisations.", "The remaining notes are on the crystal's structure and ground state.", "The crystal's strongest bonds, judged by their lengths, formed layers before its relaxation, and now form a three-dimensional network.", "The magnetic order is undecided, since the lowest states are too close to rank with confidence.", "The gap depends on the order: in r²SCAN+U+rVV10 and on the same k-points, another state, with a net moment of 3.0 μB per formula unit, has a gap that is 0.24 eV narrower."]}, "run_times": {"this_property": ["HSE06 single point with band energies (24 atoms, 16 k-points, bands at 2 k-points, spin-polarised): 1.7 min on 32 vCPUs (Intel Xeon).", "r²SCAN+U+rVV10 single point with independent-particle optics (24 atoms, 72 k-points, 36-point k-mesh for the optics, 235 bands, k·p interpolation between the k-points, spin-polarised): 2.6 min on 16 vCPUs (Intel Xeon).", "r²SCAN+U+rVV10 single point with independent-particle optics (24 atoms, 72 k-points, 1 k-point for the optics, 45 empty bands, spin-polarised): 1.9 min on 16 vCPUs (Intel Xeon).", "Together these used 2.1 vCPU-hours."]}}